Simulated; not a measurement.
{"formula": "CaPd2", "space_group": "Fd-3m", "property": "surface energy and work function", "of": {"face": "(1 1 1)", "termination": "half a plane of Pd, with Ca at 0.55 Å beneath it as cut"}, "method": {"name": "r²SCAN on a slab", "program": "dft", "known_error": "In our r²SCAN tests, work functions were 0.2 eV too low on average and up to 0.7 (37 faces of 16 crystals), and five elements' mean surface energies within 21% of measurement; compounds' are untested."}, "notes": ["The surface stress is rough: in our test on one face of a metal, it went from 0.8 to 1.9 N/m with the mesh and the thickness.", "The cut leaves half of one plane on each side, and a face that ends in a whole plane can have very different values.", "The cut breaks 35.3 Ca–Pd (3.18 Å), 11.8 Ca–Ca (3.32 Å) and 11.8 Pd–Pd (2.71 Å) bonds per nm², for the two new faces together.", "The slab is bare and stoichiometric. A learned potential (PET-OMat) chose its cut and starting positions, from which r²SCAN relaxed it. A reconstruction may have been missed, and no other thickness was tried."], "caution": "The crystal's structure or ground state is in some doubt; see the notes after the results.", "structure": {"origin_choice": 2, "cell": {"a": 7.668}, "sites": [["Ca", "8a", 0.125, 0.125, 0.125], ["Pd", "16d", 0.5, 0.5, 0.5]], "relaxed_in": "r²SCAN", "starting_structure": "a calculated one from the Materials Project", "slab": {"atoms": 48, "thickness_A": 17.7, "surface_cell": {"a": 5.42, "b": 9.39, "gamma": 90.0}}}, "values": {"surface_energy_J_per_m2": 1.23, "work_function_eV": 2.82, "tensile_surface_stress_averaged_over_directions_N_per_m": 2.0, "outer_atoms_move_out_from_slab_middle_A": {"Pd": -0.04}}, "ground_state": {"method": "r²SCAN", "program": "dft", "energy_above_hull_meV_per_atom": 0, "magnetic_order": "none"}, "notes_on_the_results": {"notes": ["Another cut of this face gives 1.27 J/m², as the mean of its two sides.", "The remaining notes are on the crystal's structure and ground state.", "Learned potentials relaxed some other structures of this formula and put them higher, and DFT didn't calculate them, so one may still be lower."]}, "run_times": {"this_property": ["The learned potential PET-OMat, first guess at the structure, which DFT may not use (6 atoms): 8 s on 4 vCPUs (AMD EPYC).", "The learned potential PET-OMat, screening and relaxations of candidate slabs, 3 runs (at most 112 atoms): from 33 s (1 face) to 2.0 min (7 faces) on 16 vCPUs (AMD EPYC), summing to 3.2 min.", "r²SCAN relaxation in a fixed cell, 7 runs (cell with vacuum, 4 steps): from 21 s (24 atoms, 49 k-points) to 75 s (30 atoms, 35 k-points) on 16 vCPUs (AMD EPYC), summing to 5.4 min.", "r²SCAN single point, 10 runs: from 22 s (24 atoms, 100 k-points, cell with vacuum) to 81 s (30 atoms, 80 k-points, cell with vacuum) on 16 vCPUs (AMD EPYC), summing to 8.3 min.", "r²SCAN single point, 3 runs (6 atoms): from 25 s (1,500 k-points) to 46 s (1,920 k-points) on 4 vCPUs (AMD EPYC), summing to 1.9 min.", "Together these used 4.7 vCPU-hours.", "These runs were for 7 cuts of its faces together."]}}